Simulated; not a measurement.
{"formula": "Zr2CuZn3", "space_group": "Pmm2", "property": "electric field gradients and quadrupole couplings", "method": {"name": "r²SCAN", "program": "dft", "known_error": "In our tests on 74 crystals, none a known magnet or with a U, 83 quadrupole couplings lay typically 10% from the measured ones, but small ones can be far off, and in four salts with nearly degenerate d orbitals Fe's Mössbauer splittings were mostly 1.6 to 3 times too large."}, "notes": ["The gradients are for atoms at rest. Vzz is the tensor's principal value of largest size. A coupling is the size of eQVzz/h, for the isotope's tabulated quadrupole moment Q (Stone, IAEA, INDC(NDS)-0833, 2021). A site's number counts its element's sites in the structure's order.", "The gradients are those of the magnetic state, whose order, uneven filling of the orbitals or slight distortion can give a site a gradient or an asymmetry that the structure's symmetry forbids. Where it makes a site's atoms differ, the largest is given. An NQR line leaves out the hyperfine field of that order, which would split it."], "caution": "Some of these results are doubtful; see the notes after them.", "structure": {"cell": {"a": 3.154, "b": 4.27, "c": 7.408}, "sites": [["Zr", "1a", 0, 0, 0], ["Zr", "1b", 0, 0.5, 0.4798], ["Cu", "1c", 0.5, 0, 0.3242], ["Zn", "1c", 0.5, 0, 0.656], ["Zn", "1d", 0.5, 0.5, 0.1557], ["Zn", "1d", 0.5, 0.5, 0.8213]], "relaxed_in": "r²SCAN", "starting_structure": "a calculated one from the Alexandria database"}, "values": {"sites": {"Zr1": {"Vzz_1e21_V_per_m2": -10.1, "asymmetry": 0.04, "isotope": "91Zr", "quadrupole_coupling_size_MHz": 42.8, "highest_NQR_line_MHz": 12.8}, "Zr2": {"Vzz_1e21_V_per_m2": -9.19, "asymmetry": 0.05, "isotope": "91Zr", "quadrupole_coupling_size_MHz": 39.1, "highest_NQR_line_MHz": 11.7}, "Cu": {"Vzz_1e21_V_per_m2": 5.7, "asymmetry": 0.05, "Vzz_axis": "along a", "isotope": "63Cu", "quadrupole_coupling_size_MHz": 30.3, "highest_NQR_line_MHz": 15.2}, "Zn1": {"Vzz_1e21_V_per_m2": 6.67, "asymmetry": 0.16, "isotope": "67Zn", "quadrupole_coupling_size_MHz": 19.7, "highest_NQR_line_MHz": 5.87}, "Zn2": {"Vzz_1e21_V_per_m2": 6.33, "asymmetry": 0.24, "isotope": "67Zn", "quadrupole_coupling_size_MHz": 18.7, "highest_NQR_line_MHz": 5.54}, "Zn3": {"Vzz_1e21_V_per_m2": 5.8, "asymmetry": 0.12, "isotope": "67Zn", "quadrupole_coupling_size_MHz": 17.1, "highest_NQR_line_MHz": 5.12}}}, "ground_state": {"method": "r²SCAN", "program": "dft", "energy_above_hull_meV_per_atom": 49, "magnetic_order": "ferromagnetic", "kind_of_order_is_decided_in_this_method": false}, "notes_on_the_results": {"notes": ["By Löwdin's projections, Cu's d orbitals hold 9.68 electrons, and dxy + dx²−y² − (dxz + dyz)/2 − dz² is −0.02, with z along the axis of Vzz. These counts move charge from anions to cations, so they compare only between sites with like neighbours, and to about 0.03 electron. A positive imbalance makes Vzz more positive, but uneven p orbitals, which aren't counted, often outweigh it.", "At Zr1, Zr2, Zn1, Zn2 and Zn3, a coarser mesh of k-points may change the gradient by up to a quarter, or by 0.04 × 10²¹ V/m² where it is small.", "The remaining notes are on the crystal's structure and ground state.", "The magnetic order is undecided, since the lowest states are too close to rank with confidence. DFT often gives a metal weak moments that the real one lacks, so this one's may not be real."]}, "run_times": {"this_property": ["r²SCAN single point with electric field gradients, 2 runs (6 atoms, spin-polarised): 83 s (1,848 k-points) and 2.9 min (3,952 k-points) on 16 vCPUs (AMD EPYC).", "r²SCAN single point (6 atoms, 864 k-points, spin-polarised): 2.7 min on 4 vCPUs (AMD EPYC).", "Together these used 79 vCPU-minutes."]}}